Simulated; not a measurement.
{"formula": "Sr7CaMnFe7O24", "space_group": "R3m", "property": "magnetic ground state among collinear orders", "method": {"name": "r²SCAN+U (U = 1.7 eV on Mn and 2.5 eV on Fe)", "program": "dft", "known_error": "On oxides and halides with a U in our tests, it told rightly whether a magnet has a net moment or is an antiferromagnet in 158 of 184, missed measured ordered moments by 0.3 μB on average, and gave an order to 10 of 11 that really have none. Its competing phases and elements may have used any of our builds. Put on one zero, their energies agreed within 0.13 meV per atom in nine of ten, but about one magnetic run in fifty ended in another state."}, "notes": ["The moments are spins alone, and a site's is that within a sphere whose radius is about 0.4 of its atom's shortest bond.", "A label such as Fe1 counts that element's sites, in the structure's order.", "The polarisation is averaged over about 0.1 eV."], "caution": "Some of these results are doubtful; see the notes after them.", "values": {"magnetic_order": "ferromagnetic", "kind_of_order_is_decided_in_this_method": true, "net_moment_μB_per_formula_unit": 31.01, "magnetisation_T": 0.8, "site_moments_μB": {"Mn": 2.85, "Fe1": 3.5, "Fe2": 3.35, "Fe3": 3.57, "O1": 0.03, "O2": 0.05, "O3": 0.05, "O5": 0.05, "O6": 0.06}, "spin_polarisation_at_fermi_level_percent": 72, "whole_band_gap_of_the_insulating_spin_eV": 1.01, "list_of_orders": [{"order": "parallel spins", "energy_meV_per_magnetic_atom": 0}, {"order": "Fe opposed to Mn (spins opposed in none of the Fe1–Fe2 pairs at 3.82 Å, none of the Fe2–Fe3 pairs at 3.83 Å, all of the Fe3–Mn pairs at 3.83 Å and all at 3.85 Å)", "energy_meV_per_magnetic_atom": 27}, {"order": "spins opposed in none of the Fe1–Fe2 pairs at 3.82 Å, none of the Fe2–Fe3 pairs at 3.83 Å, none of the Fe3–Mn pairs at 3.83 Å and 1/3 at 3.85 Å", "energy_meV_per_magnetic_atom": 34}, {"order": "spins opposed in all of the Fe1–Fe2 pairs at 3.82 Å, all of the Fe2–Fe3 pairs at 3.83 Å, all of the Fe3–Mn pairs at 3.83 Å and all at 3.85 Å", "energy_meV_per_magnetic_atom": 332}]}, "structure": {"cell": {"a": 10.853, "c": 13.292}, "sites": [["Sr", "3a", 0, 0, 0], ["Sr", "9b", 0.1663, 0.8337, 0.3326], ["Sr", "9b", 0.1671, 0.8329, 0.833], ["Ca", "3a", 0, 0, 0.4971], ["Mn", "3a", 0, 0, 0.2501], ["Fe", "3a", 0, 0, 0.7486], ["Fe", "9b", 0.1661, 0.8339, 0.5826], ["Fe", "9b", 0.1671, 0.8329, 0.083], ["O", "9b", 0.0833, 0.9167, 0.167], ["O", "9b", 0.0827, 0.9173, 0.6645], ["O", "9b", 0.2496, 0.7504, 0.4992], ["O", "9b", 0.2513, 0.7487, 0.0012], ["O", "18c", 0.0015, 0.2483, 0.5003], ["O", "18c", 0.0834, 0.4152, 0.6653]], "relaxed_in": "r²SCAN+U (U = 1.7 eV on Mn and 2.5 eV on Fe)", "starting_structure": "a calculated one from the Materials Project"}, "ground_state": {"method": "r²SCAN+U", "program": "dft", "energy_above_hull_meV_per_atom": 13}, "notes_on_the_results": {"notes": ["By their coarse meshes of k-points, the list's energies can be several meV off.", "The pairs that O bridges at over 140° are Fe–O–Fe at 3.82 Å (179°) and 3.85 Å (180°); and Fe–O–Mn at 3.83 Å (178°) and 3.85 Å (180°).", "This is the lowest state found from 21 collinear starts. The list's distances and energies, per Mn or Fe atom, are from rougher runs with fewer k-points, on the structure relaxed from parallel spins. With the two compared states relaxed and with the full k-points, the best other state lies 24 meV per Mn or Fe atom higher. The list leaves out further states, from +87 up.", "The Fe ions lie on a symmetry axis and, by a rough count from the net moment, may have their d level partly filled, and no run started from a Jahn–Teller distortion that alternates from ion to ion. So r²SCAN+U could have missed a gap that needs such a distortion, or an order of the orbitals or charges.", "The electrons with a U may settle in several states, and this is the lowest that a search found in this cell.", "It is a half-metal, with its gap in the minority spin. The polarisation's average reaches an edge of that gap, so the polarisation isn't a half-metal's 100% in the other spin, and the crystal may only be near one.", "The crystal comes out as a metal with its U, which suits insulators: a U favours moments, and an order of charges or orbitals that would open a gap can be missed."]}}